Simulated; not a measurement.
{"formula": "HfZr5In2", "space_group": "Pbam", "property": "electric field gradients and quadrupole couplings", "method": {"name": "r²SCAN", "program": "dft", "known_error": "In our tests on 74 crystals, 83 quadrupole couplings of various elements lay typically 10% from the measured ones, and within 25% four times in five, though small ones can be far off."}, "notes": ["The gradients are for atoms at rest. Vzz is the tensor's principal value of largest size. A coupling is the size of eQVzz/h, for the isotope's tabulated quadrupole moment Q (Stone, IAEA, INDC(NDS)-0833, 2021). A site's number counts its element's sites in the structure's order.", "Spin–orbit coupling is left out, which can move the gradients at and beside Hf and In. In our tests it moved some heavy elements' by next to nothing, and Bi's in Bi₂Se₃ by over half."], "caution": "Some of these results are doubtful; see the notes after them.", "structure": {"cell": {"a": 6.301, "b": 12.606, "c": 4.459}, "sites": [["Hf", "2a", 0, 0, 0], ["Zr", "2c", 0, 0.5, 0], ["Zr", "4g", 0.0002, 0.249, 0], ["Zr", "4h", 0.249, 0.8757, 0.5], ["In", "4h", 0.2507, 0.6248, 0.5]], "relaxed_in": "r²SCAN", "starting_structure": "a calculated one from the Alexandria database"}, "values": {"sites": {"Hf": {"Vzz_1e21_V_per_m2": -10.2, "asymmetry": 0.0, "isotope": "177Hf", "quadrupole_coupling_size_MHz": 834, "highest_NQR_line_MHz": 179}, "Zr1": {"Vzz_1e21_V_per_m2": -2.33, "asymmetry": 0.02, "isotope": "91Zr", "quadrupole_coupling_size_MHz": 9.92, "highest_NQR_line_MHz": 2.98}, "Zr2": {"Vzz_1e21_V_per_m2": -2.23, "asymmetry": 0.02, "isotope": "91Zr", "quadrupole_coupling_size_MHz": 9.49, "highest_NQR_line_MHz": 2.85}, "Zr3": {"Vzz_1e21_V_per_m2": -2.42, "asymmetry": 0.07, "isotope": "91Zr", "quadrupole_coupling_size_MHz": 10.3, "highest_NQR_line_MHz": 3.09}, "In": {"Vzz_1e21_V_per_m2": -0.54, "asymmetry": 0.08, "Vzz_axis": "at 43° to its shortest bond (to Zr)", "isotope": "115In", "quadrupole_coupling_size_MHz": 10.0, "highest_NQR_line_MHz": 1.67}}}, "ground_state": {"method": "r²SCAN", "program": "dft", "energy_above_hull_meV_per_atom": 3, "magnetic_order": "none"}, "notes_on_the_results": {"notes": ["At In, a coarser mesh of k-points changes the gradient by 5%.", "Among the atoms of In, Vzz lies along 2 different directions.", "By Löwdin's projections, In's p orbital along the axis of Vzz holds 0.89 electrons, and the two across it 0.89 each on average. These counts move charge from anions to cations, so they compare only between sites with like neighbours, and to about 0.03 electron. In our tests an imbalance of under 0.2 electron followed the gradient poorly.", "At Hf, Zr1, Zr2 and Zr3, a coarser mesh of k-points may change the gradient by up to a quarter, or by 0.04 × 10²¹ V/m² where it is small."]}, "run_times": {"this_property": ["r²SCAN single point with electric field gradients, 2 runs (16 atoms): 33 s (560 k-points) and 35 s (252 k-points) on 16 vCPUs (AMD EPYC).", "r²SCAN single point (16 atoms, 252 k-points): 20 s on 16 vCPUs (AMD EPYC).", "Together these used 23 vCPU-minutes."]}}